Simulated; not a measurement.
{"formula": "KYF4", "space_group": "P3_1", "property": "Bader charges", "method": {"name": "r²SCAN, with Bader's analysis of the density", "program": "our DFT code", "known_error": "In our tests on over 100 crystals, our DFT code's and VASP's mean charges of an element differed by 0.01 e in the median, and by about 0.3 e at most, in perchlorates, where our DFT code's match a calculation with all the electrons."}, "notes": ["A Bader charge is not an oxidation state: in a salt it's usually smaller, and in an alloy it also counts how the atoms share the space.", "Our own script averages the atoms' charges, and gives any maximum of the density on a bond between two like atoms of a non-metal or metalloid to those atoms.", "The remaining notes are on the crystal's structure and ground state.", "The gap of a halide in r²SCAN is typically 25 to 35% too narrow, by our tests."], "caution": "The crystal's structure or ground state is in some doubt; see the notes after the results.", "values": {"mean_charges_e": {"K": 0.9, "Y": 2.4, "F": -0.83}, "mean_basin_volumes_Å3": {"K": 19.3, "Y": 12.1, "F": 16.3}}, "structure": {"cell": {"a": 8.137, "c": 10.139}, "sites": [["K", "3a", -0.0011, 0.1665, 0], ["K", "3a", 0.5002, 0.1535, 0.9708], ["Y", "3a", 0.1534, 0.4966, 0.6439], ["Y", "3a", 0.3404, 0.3083, 0.3141], ["F", "3a", 0.0086, 0.6164, 0.7617], ["F", "3a", 0.0465, 0.1849, 0.2573], ["F", "3a", 0.0824, 0.7341, 0.1896], ["F", "3a", 0.136, 0.6428, 0.4587], ["F", "3a", 0.2165, 0.6179, 0.9741], ["F", "3a", 0.2279, 0.0172, 0.4113], ["F", "3a", 0.4595, 0.1396, 0.2243], ["F", "3a", 0.5301, 0.1594, 0.7165]], "relaxed_in": "r²SCAN", "starting_structure": "a calculated one from the Materials Cloud three-dimensional crystals database, as copied in the data set Massive Atomic Diversity"}, "ground_state": {"method": "r²SCAN", "program": "our DFT code", "energy_above_hull_meV_per_atom": 14, "magnetic_order": "none"}, "notes_on_the_results": {"notes": ["The remaining notes are on the crystal's structure and ground state.", "The crystal lies 14 meV per atom above another structure of this formula, one built by analogy with a form of KGdF₄, in space group Pnma."]}, "run_times": {"this_property": ["Our DFT code, r²SCAN single point with Bader charges (36 atoms, 81 k-points): 24 s on 16 vCPUs (AMD EPYC)."]}}